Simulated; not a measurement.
{"formula": "ScTi2AlC", "space_group": "P4/mmm", "property": "orbital make-up of the electronic states", "method": {"name": "r²SCAN, with Löwdin's projections of the states", "program": "our DFT code", "known_error": "In our tests on 61 crystals, our DFT code and VASP agreed within 0.05 eV on a centre and 1 point on a share nine times in ten, but another choice of orbitals often changes a share by 10 to 60% of itself, and typically moves a centre by 0.1 eV, or by 0.3 for an early metal's d and 0.7 for a metal's p."}, "notes": ["Our DFT code projects the states on free atoms' orbitals, made orthogonal by Löwdin's method, and our own script averages over energy, so counts and shares are approximate.", "A shell's centre is the mean energy of the middle 80% of its filled states, over all its element's atoms, and its marks are the means around their 10% and 90% points. Its count includes its share of the bonds, so a formally empty shell has one too.", "Energies are from the Fermi level, and states are counted down to −17 eV. A shell may have gaps between its marks, so its centre is a mean and needn't be a level. Weight in a distant band can pull a mark far out, and the centre too.", "Densities of states are of both spins, and are converged to about 5%, except beside narrow peaks and in dips. Those at the Fermi level are averaged over about 0.1 eV, so beside a steep edge they take in its tail.", "The rest of the states lies in shells that aren't named, such as most elements' outer s, or in no orbital, as between the atoms. Most metals' empty p shells aren't projected on, so their neighbours' counts and shares take in part of that weight.", "The d shell of Sc is wide enough to take in part of the neighbours' states, so its weight in the filled states and at the Fermi level can be too high."], "values": {"filled_shells": {"Sc 3d": {"electrons_per_atom": 1.9, "centre_eV": -2.3, "lower_mark_eV": -6.3, "upper_mark_eV": -0.4}, "Ti 3d": {"electrons_per_atom": 2.8, "centre_eV": -2.01, "lower_mark_eV": -5.3, "upper_mark_eV": -0.3}, "Al 3p": {"electrons_per_atom": 2.7, "centre_eV": -2.11, "lower_mark_eV": -4.4, "upper_mark_eV": -1.3}, "C 2p": {"electrons_per_atom": 3.4, "centre_eV": -3.4, "lower_mark_eV": -4.9, "upper_mark_eV": -2.1}}, "states_at_the_fermi_level_per_eV_per_atom": 0.55, "mean_states_per_eV_per_atom_in_ranges_from_the_fermi_level": {"−1.5 to 0 eV": 0.52, "−0.3 to 0 eV": 0.53, "0 to 0.3 eV": 0.62, "0 to 1.5 eV": 0.89}, "shares_at_the_fermi_level_percent": {"Ti 3d": 75, "Sc 3d": 18, "C 2p": 2, "Al 3p": 1, "the rest": 5}, "states_at_the_fermi_level_per_eV_per_atom_of_its_element": {"Sc 3d": 0.49, "Ti 3d": 1.03, "Al 3p": 0.015, "C 2p": 0.045}}, "structure": {"cell": {"a": 4.209, "c": 4.405}, "sites": [["Sc", "1a", 0, 0, 0], ["Ti", "2e", 0, 0.5, 0.5], ["Al", "1c", 0.5, 0.5, 0], ["C", "1b", 0, 0, 0.5]], "relaxed_in": "r²SCAN", "starting_structure": "a calculated one from the Alexandria database"}, "ground_state": {"method": "r²SCAN", "program": "our DFT code", "energy_above_hull_meV_per_atom": 39, "magnetic_order": "none"}, "notes_on_the_results": {"notes": ["Within 1.5 eV of the Fermi level the density of states, per eV and atom and averaged over about 0.1 eV, is highest (1.20) at +1.25 eV. Within 1.5 eV of the Fermi level it is lowest (0.19) at −1.00 eV."]}, "run_times": {"this_property": ["Our DFT code, r²SCAN single point with density of states (5 atoms, 648 k-points, 3,840-point k-mesh for the density of states): 22 s on 4 vCPUs (AMD EPYC)."]}}